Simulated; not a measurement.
{"formula": "Rb3Ti3P7S25", "space_group": "P6_3", "property": "vacancy", "of": {"defect": "P vacancy", "site": ["P", "6c", 0.1308, 0.6374, 0.5053], "charge": 0}, "method": {"name": "r²SCAN+rVV10 supercell, relaxed in a fixed cell", "program": "dft", "known_error": "In 25 pure metals the vacancy's energy was 0.3 eV from the measured one on average and up to 1.1 eV off, and five vacancies other than O's in compounds with a gap were 0.2 to 1.1 eV too low; no alloy or metallic compound was checked, and of magnetic compounds only two oxides, whose O vacancies were 0.3 and 0.9 eV too high."}, "notes": ["It is in a supercell of 152 atoms that repeats every 13.7 Å.", "In the compound the chemical potential of P is at most its element's, and wherever it is lower, the vacancy costs less by as much.", "Only the neutral defect was calculated, though in a crystal with a gap a charged one may cost less.", "An element's sites are numbered in the order in which the structure lists them.", "The remaining notes are on the crystal's structure and ground state.", "The gap in r²SCAN+rVV10 is typically 20 to 30% too narrow, by our tests."], "structure": {"cell": {"a": 18.299, "c": 6.825}, "sites": [["Rb", "6c", 0.1222, 0.5161, 0], ["Ti", "6c", 0.082, 0.7734, 0.6086], ["P", "2b", "1/3", "2/3", 0.5024], ["P", "6c", 0.0632, 0.2588, 0.3896], ["P", "6c", 0.1308, 0.6374, 0.5053], ["S", "2b", "1/3", "2/3", 0.7875], ["S", "6c", 0.0629, 0.8198, 0.9222], ["S", "6c", 0.0673, 0.8704, 0.3979], ["S", "6c", 0.07, 0.3163, 0.1271], ["S", "6c", 0.0742, 0.6838, 0.3272], ["S", "6c", 0.085, 0.5151, 0.5074], ["S", "6c", 0.1181, 0.3471, 0.6039], ["S", "6c", 0.138, 0.6908, 0.772], ["S", "6c", 0.2542, 0.7028, 0.3604]], "relaxed_in": "r²SCAN+rVV10", "starting_structure": "a calculated one from the Open Quantum Materials Database"}, "values": {"formation_energy_with_its_atom_put_in_its_element_eV": 2.35, "the_same_with_no_atom_moved_eV": 7.07, "element_as": "black P (space group Cmce; measured enthalpies usually start from red P or else from white P, which lies higher)", "change_of_net_moment_muB": 1.0}, "ground_state": {"method": "r²SCAN+rVV10", "program": "dft", "energy_above_hull_meV_per_atom": 0, "magnetic_order": "none"}, "notes_on_the_results": {"notes": ["Of the sites that DFT relaxed, the cheapest is P3.", "Relaxing moves the nearest atoms: 4 S by between 1.35 Å inwards and 0.31 Å outwards. That counts only the distance from the site, and the whole move is up to 1.76 Å. The distances that shorten by 0.4 Å or more, to under 3.6 Å, are 2 S–S from 3.40 to 2.02 Å and 1 S–Ti from 4.80 to 3.17 Å.", "The crystal's gap in r²SCAN+rVV10 is 1.52 eV, and the vacancy leaves 1.0 electrons in it, about 0.4 eV above the valence band, and 1.0 empty states in it, about 1.1 eV above the valence band.", "A learned potential (PET-OMat) gave DFT its first guesses. It also pushed the atoms around this vacancy to look for other minima, and the lowest that it reached in that way led DFT to the same energy as another starting structure. From the undistorted crystal, DFT reached the same energy. 25 further starting structures for DFT had a new bond or two between the vacancy's anions, or one anion moved into the empty site. Those gave no clearly lower form. Also relaxed: P1 from a pushed guess, 0.13 eV higher (its largest move is S's 1.93 Å and its shortest new contact is S–S at 2.03 Å); P1 from a starting structure with bonded anions, 0.31 eV higher (its largest move is S's 1.53 Å, its shortest new contact is S–S at 2.04 Å and its highest filled level lies about 0.7 eV above the valence band); P3 from a starting structure with an anion in the empty site, 0.33 eV higher (its largest move is S's 1.73 Å, its shortest new contact is S–S at 1.97 Å and its highest filled level lies about 0.3 eV above the valence band); P3 from a starting structure with bonded anions, 0.37 eV higher; P2 from its first guess, 0.44 eV higher; P1 from a starting structure with bonded anions, 0.48 eV higher; P3 from a starting structure with bonded anions, 0.58 eV higher; P1 from its first guess, 0.60 eV higher; P2 from a pushed guess, 0.68 eV higher; P1 from a starting structure with an anion in the empty site, 0.74 eV higher; P2 from a starting structure with an anion in the empty site, 0.77 eV higher; P2 from a starting structure with bonded anions, 0.80 eV higher; and 7 more."]}, "run_times": {"this_property": ["Choice of a supercell: 2 s on 16 vCPUs (AMD EPYC).", "The learned potential PET-OMat, relaxations of a supercell with a vacancy (151 atoms, 3 defect positions): 4.4 min on 16 vCPUs (AMD EPYC).", "r²SCAN+rVV10 relaxation in a fixed cell, 69 runs (2 k-points): from 61 s (152 atoms, 6 steps) to 5.3 min (151 atoms, 14 steps) on 16 vCPUs, summing to 2.6 h.", "r²SCAN+rVV10 single point, 76 runs: from 15 s (76 atoms, 4 k-points) to 3.5 min (151 atoms, 2 k-points, spin-polarised) on 16 vCPUs, summing to 93 min.", "Together these used 68 vCPU-hours.", "Its runs, timed or not, include those on the perfect crystal, but not any shared ones behind its element's energy."]}}